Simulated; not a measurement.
{"material": "amorphous Y₀.₆Si₀.₄O₁.₇ on Ga₂AsP", "family": "amorphous insulators on silicon, germanium and other cubic channels", "design": {"channel": "Ga2AsP", "host": "Y", "guest": "Si", "share": 0.4, "nitrogen": 0}, "what": "one cell of amorphous Y₀.₆Si₀.₄O₁.₇", "formula": "Y24O68Si16", "method": "Quenched from the melt with the learned potential PET-MAD, which also gave the vibrations, and relaxed with its cell in r²SCAN (our DFT code). The gap with vibrations is from one snapshot, so its difference from the gap at rest is noisy. A gap is at Γ. It passes over one filled level for every 20 anions, and up to as many empty ones that are spread over fewer than ten atoms. The optical permittivity is from r²SCAN in VASP.", "check_against_measurements": {"summary": "This method failed its check, against internal photoemission from one group on 12 channels and photoemission from seven groups on silicon. Between channels, a change in the insulator's conduction edge over the channel's valence edge was 0.68 eV off (root mean square), where 0.5 was allowed and predicting no change gives 0.70. A change of insulator was 0.69 eV off for electrons, against 0.64, and 0.87 for holes, against 0.92. Without silica, both were about twice as far off as predicting no change. Against internal photoemission, the conduction edges of insulators other than silica lay 0.5 eV too low on silicon, on average, and 0.5 eV too high on germanium. Barriers for holes were 0.7 eV too high on average, and Al₂O₃'s and HfO₂'s on silicon 0.9 to 2.3 eV too high. Nine of the alloy channels weren't compared, SiGe among them. The channel's gap, which the barrier for electrons subtracts, is unchecked, as are the density, the permittivity and the bonds.", "properties": {}}, "caveats": ["By our own rule, a cell is partly crystallised if its cations' strongest Bragg peak is over half a perfect crystal's. Glassy ones have 0.15 to 0.4 of it, and some lie between.", "The hybrid's gaps of these glasses can miss those of real films by about 2 eV either way. Silica's is 9.9 eV against a measured 8.9 (Afanas'ev and Stesmans, 2000)."], "quench_ps": 13.8, "partly_crystallised": false, "density_g_cm3": 4.091, "optical_permittivity_zz": 3.167, "gap_ev": {"r2scan": 4.722, "hse06": 5.762, "dielectric_dependent_pbe0": 7.121, "dielectric_dependent_pbe0_with_vibrations": 6.663}, "cations": {"Si": {"anions_around": 4.0, "median_bond_angstrom": 1.628}, "Y": {"anions_around": 6.708, "median_bond_angstrom": 2.327}}, "largest_force_left_ev_angstrom": 0.048, "structure_from_learned_potential": {"lattice_angstrom": [[11.457, 0.0, 0.0], [0.0, 11.457, 0.0], [0.0, 0.0, 11.457]], "sites_fractional": [["O", 0.2504, 0.1187, 0.9773], ["O", 0.5581, 0.763, 0.429], ["O", 0.1738, 0.0945, 0.3326], ["O", 0.5168, 0.4906, 0.1688], ["O", 0.4634, 0.0252, 0.0692], ["O", 0.7265, 0.6888, 0.0431], ["Y", 0.6145, 0.102, 0.6689], ["Y", 0.8432, 0.112, 0.951], ["Y", 0.4003, 0.6438, 0.6988], ["O", 0.015, 0.9585, 0.9426], ["Y", 0.9075, 0.7779, 0.0147], ["O", 0.5045, 0.807, 0.1361], ["O", 0.9925, 0.6491, 0.666], ["Y", 0.6897, 0.8617, 0.1497], ["Y", 0.3676, 0.3115, 0.7347], ["O", 0.6111, 0.3149, 0.2859], ["Si", 0.4424, 0.9257, 0.1688], ["Y", 0.235, 0.2697, 0.2691], ["O", 0.9586, 0.0961, 0.7779], ["O", 0.4048, 0.6074, 0.5082], ["Si", 0.0644, 0.0118, 0.3626], ["Si", 0.7511, 0.5512, 0.0238], ["Y", 0.6555, 0.9354, 0.4551], ["O", 0.7395, 0.4638, 0.1456], ["O", 0.7655, 0.0763, 0.5405], ["O", 0.9739, 0.0316, 0.2521], ["Si", 0.9627, 0.7451, 0.7662], ["O", 0.1788, 0.0025, 0.779], ["O", 0.6618, 0.4927, 0.929], ["O", 0.1408, 0.2826, 0.097], ["Si", 0.6103, 0.2019, 0.9049], ["O", 0.72, 0.2254, 0.8149], ["O", 0.8899, 0.5368, 0.9978], ["O", 0.7909, 0.7852, 0.4626], ["Y", 0.9367, 0.7496, 0.3583], ["O", 0.3112, 0.8549, 0.986], ["Si", 0.2585, 0.2569, 0.0169], ["O", 0.9432, 0.2772, 0.9254], ["O", 0.1348, 0.6175, 0.3548], ["Si", 0.8556, 0.114, 0.254], ["O", 0.9896, 0.0414, 0.4803], ["O", 0.9254, 0.5462, 0.3465], ["O", 0.568, 0.0726, 0.857], ["Y", 0.8982, 0.4027, 0.4806], ["Y", 0.9466, 0.3629, 0.0821], ["Si", 0.3871, 0.5286, 0.2189], ["Si", 0.0375, 0.9833, 0.8014], ["O", 0.1835, 0.2211, 0.7052], ["O", 0.8303, 0.7487, 0.8123], ["O", 0.6021, 0.6433, 0.6861], ["Y", 0.2238, 0.7594, 0.2616], ["O", 0.5219, 0.0849, 0.4996], ["Y", 0.643, 0.7907, 0.8002], ["Y", 0.4538, 0.486, 0.9623], ["O", 0.9193, 0.2434, 0.5854], ["O", 0.0943, 0.3916, 0.3555], ["O", 0.3385, 0.3426, 0.5439], ["O", 0.3112, 0.5539, 0.1035], ["O", 0.8681, 0.2017, 0.3726], ["O", 0.0795, 0.4796, 0.8159], ["O", 0.6335, 0.9096, 0.6538], ["O", 0.237, 0.0385, 0.5555], ["Y", 0.5282, 0.1701, 0.1814], ["Si", 0.8856, 0.1347, 0.5039], ["O", 0.3952, 0.1877, 0.3291], ["O", 0.0931, 0.8732, 0.3584], ["O", 0.3651, 0.2678, 0.1132], ["O", 0.3343, 0.8162, 0.4228], ["O", 0.2169, 0.5814, 0.6516], ["Y", 0.1393, 0.5867, 0.9813], ["O", 0.3747, 0.1124, 0.7257], ["Si", 0.0553, 0.5153, 0.2946], ["Y", 0.3528, 0.0167, 0.4108], ["O", 0.8698, 0.1924, 0.1387], ["O", 0.2925, 0.6474, 0.8798], ["Y", 0.391, 0.0101, 0.887], ["O", 0.6524, 0.5234, 0.361], ["O", 0.7755, 0.9287, 0.9979], ["O", 0.108, 0.7724, 0.1077], ["O", 0.4522, 0.4809, 0.7681], ["Y", 0.2394, 0.4845, 0.4843], ["O", 0.7412, 0.0325, 0.2677], ["O", 0.5166, 0.9795, 0.2806], ["Si", 0.4288, 0.713, 0.417], ["O", 0.3042, 0.9297, 0.2093], ["Y", 0.1644, 0.9537, 0.0632], ["O", 0.0638, 0.5101, 0.1555], ["O", 0.5104, 0.299, 0.8896], ["O", 0.041, 0.7154, 0.8809], ["O", 0.3377, 0.4363, 0.3127], ["O", 0.5568, 0.2921, 0.6404], ["Y", 0.4977, 0.283, 0.4581], ["Si", 0.0859, 0.5428, 0.6903], ["Y", 0.685, 0.6356, 0.5127], ["Si", 0.6361, 0.4488, 0.2449], ["O", 0.5007, 0.679, 0.937], ["Si", 0.2386, 0.0924, 0.681], ["O", 0.767, 0.4723, 0.5909], ["O", 0.3955, 0.6536, 0.2884], ["O", 0.8599, 0.7945, 0.2027], ["O", 0.9999, 0.8739, 0.72], ["O", 0.0519, 0.4425, 0.5935], ["Y", 0.0146, 0.2876, 0.7522], ["Si", 0.382, 0.7523, 0.9173], ["O", 0.4253, 0.8268, 0.7989], ["Y", 0.6468, 0.4312, 0.741], ["O", 0.6608, 0.1871, 0.0346], ["O", 0.2808, 0.3557, 0.9173]]}, "structure_after_r2scan": {"lattice_angstrom": [[10.911, -0.001, 0.484], [-0.001, 11.483, -0.023], [0.484, -0.023, 11.916]], "sites_fractional": [["O", 0.2549, 0.1274, 0.9706], ["O", 0.5845, 0.7791, 0.3942], ["O", 0.1776, 0.1051, 0.3648], ["O", 0.5273, 0.4801, 0.1583], ["O", 0.4737, 0.0353, 0.0468], ["O", 0.7658, 0.6559, 0.0477], ["Y", 0.5905, 0.1168, 0.6615], ["Y", 0.8226, 0.0783, 0.9678], ["Y", 0.388, 0.6541, 0.6948], ["O", 0.0085, 0.9541, 0.9512], ["Y", 0.9107, 0.7866, 0.0509], ["O", 0.4684, 0.8158, 0.1513], ["O", 0.9652, 0.6339, 0.699], ["Y", 0.6668, 0.8502, 0.2061], ["Y", 0.3502, 0.3291, 0.7258], ["O", 0.6242, 0.3106, 0.2788], ["Si", 0.4356, 0.9516, 0.1519], ["Y", 0.2337, 0.267, 0.2746], ["O", 0.941, 0.0664, 0.7825], ["O", 0.4243, 0.6389, 0.5056], ["Si", 0.0757, 0.0054, 0.3688], ["Si", 0.7705, 0.5238, 0.0083], ["Y", 0.6937, 0.921, 0.4909], ["O", 0.7549, 0.4431, 0.1325], ["O", 0.7645, 0.0873, 0.5613], ["O", 0.9985, 0.0339, 0.2546], ["Si", 0.9546, 0.7356, 0.7947], ["O", 0.185, 0.0066, 0.7886], ["O", 0.6645, 0.4945, 0.9226], ["O", 0.1282, 0.2488, 0.1188], ["Si", 0.6259, 0.2313, 0.8868], ["O", 0.7393, 0.2721, 0.7941], ["O", 0.9048, 0.4684, 0.9657], ["O", 0.8096, 0.7661, 0.4866], ["Y", 0.9552, 0.7451, 0.354], ["O", 0.3013, 0.8641, 0.9911], ["Si", 0.2501, 0.2572, 0.0259], ["O", 0.9547, 0.225, 0.9465], ["O", 0.1412, 0.6213, 0.3156], ["Si", 0.8587, 0.0945, 0.2744], ["O", 0.9773, 0.0217, 0.4789], ["O", 0.9206, 0.5456, 0.3408], ["O", 0.5941, 0.0958, 0.8491], ["Y", 0.912, 0.3954, 0.4676], ["Y", 0.9334, 0.3248, 0.0925], ["Si", 0.3953, 0.5279, 0.2175], ["Si", 0.0399, 0.9699, 0.8136], ["O", 0.1714, 0.2185, 0.7085], ["O", 0.8177, 0.7785, 0.8311], ["O", 0.603, 0.6434, 0.6747], ["Y", 0.2542, 0.7698, 0.2238], ["O", 0.5233, 0.097, 0.493], ["Y", 0.6317, 0.7845, 0.7894], ["Y", 0.4519, 0.5015, 0.9592], ["O", 0.9417, 0.242, 0.5785], ["O", 0.0915, 0.3954, 0.3402], ["O", 0.3365, 0.3709, 0.5412], ["O", 0.3207, 0.5676, 0.1141], ["O", 0.8744, 0.1932, 0.3797], ["O", 0.0806, 0.4486, 0.7784], ["O", 0.6142, 0.9172, 0.6623], ["O", 0.254, 0.0348, 0.5686], ["Y", 0.5327, 0.187, 0.1648], ["Si", 0.8921, 0.1351, 0.5089], ["O", 0.4032, 0.1987, 0.3255], ["O", 0.1117, 0.8711, 0.3607], ["O", 0.3621, 0.2733, 0.1088], ["O", 0.3485, 0.8304, 0.3922], ["O", 0.2091, 0.5988, 0.6437], ["Y", 0.1128, 0.5315, 0.9522], ["O", 0.3804, 0.126, 0.7294], ["Si", 0.0549, 0.5144, 0.2741], ["Y", 0.3647, 0.0265, 0.4097], ["O", 0.8397, 0.1596, 0.1588], ["O", 0.279, 0.6443, 0.8918], ["Y", 0.3958, 0.0164, 0.8839], ["O", 0.6435, 0.5235, 0.343], ["O", 0.767, 0.9257, 0.0607], ["O", 0.0907, 0.8112, 0.1348], ["O", 0.4371, 0.4938, 0.7702], ["Y", 0.247, 0.5111, 0.4688], ["O", 0.7604, 0.9983, 0.319], ["O", 0.5226, 0.0062, 0.246], ["Si", 0.4451, 0.7279, 0.3998], ["O", 0.2914, 0.9686, 0.1984], ["Y", 0.1409, 0.9873, 0.0819], ["O", 0.0521, 0.4927, 0.1407], ["O", 0.5079, 0.3142, 0.8756], ["O", 0.0161, 0.6882, 0.9055], ["O", 0.3406, 0.4339, 0.3079], ["O", 0.5448, 0.3046, 0.6331], ["Y", 0.5028, 0.2889, 0.4505], ["Si", 0.0753, 0.5392, 0.6753], ["Y", 0.6821, 0.6219, 0.4952], ["Si", 0.644, 0.4431, 0.2343], ["O", 0.4964, 0.6969, 0.9354], ["Si", 0.242, 0.0947, 0.6873], ["O", 0.7574, 0.4643, 0.5662], ["O", 0.4117, 0.6445, 0.2936], ["O", 0.8403, 0.7741, 0.2299], ["O", 0.0325, 0.848, 0.7463], ["O", 0.0546, 0.4746, 0.5573], ["Y", 0.9765, 0.2621, 0.769], ["Si", 0.3634, 0.7572, 0.9173], ["O", 0.4078, 0.8246, 0.7961], ["Y", 0.642, 0.4393, 0.7284], ["O", 0.6709, 0.2177, 0.0122], ["O", 0.2504, 0.3688, 0.9407]]}, "run_times": ["r²SCAN and HSE06 on the channel's crystal in our DFT code (8 atoms): 49 s on 16 vCPUs (AMD EPYC).", "melt, quench and vibrations of the glass with PET-MAD, 6 runs (108 atoms): 786 to 2,354 s each on 4 vCPUs (AMD EPYC, Intel Xeon).", "r²SCAN relaxation of the glass in our DFT code, 6 runs (108 atoms): 112 to 362 s each on 16 vCPUs (AMD EPYC, Intel Xeon).", "levels of the glass in our DFT code, once with HSE06 and twice with dielectric-dependent PBE0, 6 runs (108 atoms): 221 to 355 s each on 16 vCPUs (AMD EPYC, Intel Xeon).", "melt and quench of the insulator on the channel with PET-MAD, 10 runs (227 atoms): 873 to 2,017 s each on 16 vCPUs (AMD EPYC).", "r²SCAN relaxation of the stack in our DFT code, 10 runs (227 atoms): 156 to 413 s each on 16 vCPUs (AMD EPYC, Intel Xeon)."]}